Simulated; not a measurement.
{"formula": "MgZnSn", "space_group": "F-43m", "property": "band gap", "method": {"name": "HSE06, without phonons or spin–orbit coupling", "program": "dft", "known_error": "In our tests HSE06 closed several narrow gaps, of up to 0.3 eV, and an optical one of 0.75 eV. A zero can also be false where the real crystal has a lower symmetry."}, "notes": ["The remaining notes are on the crystal's structure and ground state.", "r²SCAN puts grey tin, the reference for Sn, about 0.1 eV per atom too far below white tin, the metal (against the real difference in Mehl et al., arXiv:2010.07168). So a metal's formation energy can be about 0.1 eV too high for each Sn atom, as our fit to measured intermetallics also finds, with a wide scatter. That changes its energy above the hull only where elemental Sn is a competing phase."], "caution": "The crystal's structure or ground state is in some doubt; see the notes after the results.", "values": {"band_gap_eV": 0.0, "band_gap_with_spin_orbit_eV": null}, "structure": {"cell": {"a": 6.377}, "sites": [["Mg", "4a", 0, 0, 0], ["Zn", "4c", 0.25, 0.25, 0.25], ["Sn", "4b", 0.5, 0.5, 0.5]], "relaxed_in": "r²SCAN", "starting_structure": "a calculated one from the Alexandria database"}, "ground_state": {"method": "r²SCAN", "program": "dft", "energy_above_hull_meV_per_atom": 23, "band_gap_eV": 0.0, "band_gap_with_spin_orbit_eV": 0.0, "magnetic_order": "none"}, "notes_on_the_results": {"notes": ["HSE06 with spin–orbit coupling wasn't run, since so plain a metal would have no gap with it either.", "The remaining notes are on the crystal's structure and ground state.", "Learned potentials relaxed some other structures of this formula and put them higher, and DFT didn't calculate them, so one may still be lower."]}, "run_times": {"this_property": ["HSE06 single point with band energies (3 atoms, 6×6×6 k-mesh, bands at 1 k-point): 12 s on 16 vCPUs (AMD EPYC)."]}}